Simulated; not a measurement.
{"formula": "Sr2AgAu4Si3", "space_group": "P-4m2", "property": "plasma frequency and Fermi velocity", "method": {"name": "r²SCAN", "program": "The DFT code and BoltzTraP2 26.3.1", "known_error": "In our tests on 28 metals, its plasma frequencies missed the measured ones by 13% in the median and were mostly too high, most of all in the magnets Fe and FeSn, at 1.7 and 2.6 times the measured."}, "notes": ["BoltzTraP2 interpolated the bands from 654 irreducible k-points. The sums over the Fermi surface are at 300 K, without spin–orbit coupling. The plasma frequency is Drude's, unscreened. All electrons are taken to have one mean free path λ, which isn't calculated. Correlations that make electrons heavier are left out."], "values": {"plasma_frequency_eV": 4.67, "rms_fermi_velocity_1e5_m_per_s": 7.14, "resistivity_times_mean_free_path_1e-16_ohm_m2": 17.0, "lowest_plasma_frequency_eV": 4.01, "highest_plasma_frequency_eV": 4.96, "resistivity_times_mean_free_path_along_best_axis_1e-16_ohm_m2": 14.8, "resistivity_times_mean_free_path_along_worst_axis_1e-16_ohm_m2": 24.2}, "structure": {"cell": {"a": 4.457, "c": 10.41}, "sites": [["Sr", "2g", 0, 0.5, 0.251], ["Ag", "1a", 0, 0, 0], ["Au", "1c", 0.5, 0.5, 0.5], ["Au", "1d", 0, 0, 0.5], ["Au", "2g", 0, 0.5, 0.8581], ["Si", "1b", 0.5, 0.5, 0], ["Si", "2g", 0, 0.5, 0.6252]], "relaxed_in": "r²SCAN", "starting_structure": "a calculated one from the Alexandria database"}, "ground_state": {"method": "r²SCAN", "program": "dft", "energy_above_hull_meV_per_atom": 50, "magnetic_order": "none"}, "notes_on_the_results": {"notes": ["The plasma frequency is 4.96 eV in the ab plane and 4.01 along c, with a root mean square of 4.67. On their own k-mesh, these sums have 0.34 states per eV and atom at the Fermi level.", "The resistivity times λ is 14.8 × 10⁻¹⁶ Ω m² in the ab plane and 24.2 along c, with a harmonic mean of 17.0."]}, "run_times": {"this_property": ["r²SCAN single point with band energies (10 atoms, 256 k-points, bands at 50 k-points): 27 s on 4 vCPUs (AMD EPYC).", "r²SCAN single point with band energies, 6 runs (10 atoms, 256 k-points): from 14 s (bands at 105 k-points) to 35 s (bands at 320 k-points) on 16 vCPUs (AMD EPYC), summing to 2.6 min.", "BoltzTraP2, band interpolation and Boltzmann transport, 4 runs (10 atoms, 6 bands): from 5 s (50 irreducible k-points) to 10 s (654 irreducible k-points) on 4 vCPUs (AMD EPYC), summing to 31 s.", "Together these used 45 vCPU-minutes."]}}